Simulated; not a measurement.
{"formula": "TlAgPbAs2S5", "space_group": "P-1", "property": "electric field gradients and quadrupole couplings", "method": {"name": "r²SCAN+rVV10", "program": "dft", "known_error": "In our tests on 74 crystals, 83 quadrupole couplings of various elements lay typically 10% from the measured ones, and within 25% four times in five, though small ones can be far off."}, "notes": ["The gradients are for atoms at rest. Vzz is the tensor's principal value of largest size. A coupling is the size of eQVzz/h, for the isotope's tabulated quadrupole moment Q (Stone, IAEA, INDC(NDS)-0833, 2021). A site's number counts its element's sites in the structure's order.", "Spin–orbit coupling is left out, which can move the gradients at and beside Tl and Pb. In our tests it moved some heavy elements' by next to nothing, and Bi's in Bi₂Se₃ by over half.", "We haven't compared a gradient at Tl and Pb with measurement, so the known error doesn't cover it.", "The remaining notes are on the crystal's structure and ground state.", "r²SCAN+rVV10 puts Cu's and Ag's filled d levels too high, so such a compound's gap is typically 0.6 to 1.1 eV too narrow, and can close."], "caution": "Some of these results are doubtful; see the notes after them.", "structure": {"cell": {"a": 7.838, "b": 8.058, "c": 9.126, "alpha": 64.81, "beta": 74.83, "gamma": 66.86}, "sites": [["Tl", "2i", 0.1973, 0.3558, 0.3671], ["Ag", "2i", 0.3931, 0.7433, 0.4092], ["Pb", "2i", 0.2527, 0.0358, 0.906], ["As", "2i", 0.0459, 0.8835, 0.6923], ["As", "2i", 0.391, 0.4651, 0.8638], ["S", "2i", 0.1206, 0.8457, 0.2543], ["S", "2i", 0.1283, 0.6783, 0.9524], ["S", "2i", 0.2802, 0.4287, 0.6786], ["S", "2i", 0.3199, 0.9363, 0.5887], ["S", "2i", 0.3701, 0.2, 0.0841]], "relaxed_in": "r²SCAN+rVV10", "starting_structure": "a calculated one from the Materials Project"}, "values": {"sites": {"Tl": {"Vzz_1e21_V_per_m2": -12.7, "asymmetry": 0.84}, "Ag": {"Vzz_1e21_V_per_m2": 9.27, "asymmetry": 0.45}, "Pb": {"Vzz_1e21_V_per_m2": -9.11, "asymmetry": 0.48}, "As1": {"Vzz_1e21_V_per_m2": -18.4, "asymmetry": 0.44, "Vzz_axis": "at 53° to its shortest bond (to S)", "isotope": "75As", "quadrupole_coupling_size_MHz": 138, "highest_NQR_line_MHz": 71.4}, "As2": {"Vzz_1e21_V_per_m2": -17.6, "asymmetry": 0.34, "Vzz_axis": "at 58° to its shortest bond (to S)", "isotope": "75As", "quadrupole_coupling_size_MHz": 132, "highest_NQR_line_MHz": 67.4}, "S1": {"Vzz_1e21_V_per_m2": 13.8, "asymmetry": 0.24, "isotope": "33S", "quadrupole_coupling_size_MHz": 23.1, "highest_NQR_line_MHz": 11.6}, "S2": {"Vzz_1e21_V_per_m2": -16.9, "asymmetry": 0.35, "isotope": "33S", "quadrupole_coupling_size_MHz": 28.4, "highest_NQR_line_MHz": 14.5}, "S3": {"Vzz_1e21_V_per_m2": 12.8, "asymmetry": 0.34, "isotope": "33S", "quadrupole_coupling_size_MHz": 21.5, "highest_NQR_line_MHz": 11.0}, "S4": {"Vzz_1e21_V_per_m2": 13.8, "asymmetry": 0.44, "isotope": "33S", "quadrupole_coupling_size_MHz": 23.2, "highest_NQR_line_MHz": 11.9}, "S5": {"Vzz_1e21_V_per_m2": 13.4, "asymmetry": 0.23, "isotope": "33S", "quadrupole_coupling_size_MHz": 22.5, "highest_NQR_line_MHz": 11.3}}}, "ground_state": {"method": "r²SCAN+rVV10", "program": "dft", "energy_above_hull_meV_per_atom": 0, "magnetic_order": "none"}, "notes_on_the_results": {"notes": ["By Löwdin's projections, As1's p orbital along the axis of Vzz holds 1.13 electrons, and the two across it 0.83 each on average; As2's p orbital along the axis of Vzz holds 1.12 electrons, and the two across it 0.83 each on average. These counts move charge from anions to cations, so they compare only between sites with like neighbours, and to about 0.03 electron. In our tests such counts followed large changes of a gradient, but not always those of about 10%.", "Where the asymmetry is near 1, Vzz's sign and axis say little."]}, "run_times": {"this_property": ["r²SCAN+rVV10 single point with electric field gradients (20 atoms, 80 k-points): 36 s on 16 vCPUs (Intel Xeon).", "r²SCAN+rVV10 single point (20 atoms, 80 k-points): 52 s on 16 vCPUs (Intel Xeon).", "Together these used 23 vCPU-minutes."]}}